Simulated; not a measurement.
{"formula": "CsGa7", "space_group": "R-3m", "property": "Seebeck coefficient against doping and temperature", "of": {"carriers": "holes"}, "method": {"name": "Boltzmann equation at a constant relaxation time, on r²SCAN's bands with spin–orbit coupling", "program": "The DFT code and BoltzTraP2 26.3.1", "known_error": "In our tests on six undoped semimetals at 300 K, it had the wrong sign in four, and missed the measured coefficients by 9 to 177 μV/K. In later tests with the DFT code on ScAs and WSi₂, whose bands overlap by over 1 eV, it had the right signs, and missed their small coefficients by up to 7 μV/K. Our only test on a doped crystal whose bands overlap by over 0.1 eV in r²SCAN was Cu₃SbSe₄, which is really a semiconductor, and there it missed measured coefficients by up to 340 μV/K. Our checks add no k-points between the lines that a note describes, so a value can occasionally be off by several times what they show, above all where many bands cross near an edge, as in a supercell."}, "notes": ["Each mass is that of one parabolic band with as many holes and the same conductivity or Seebeck coefficient. Those are of the holes alone, and count the undoped crystal's own among them. The Seebeck mass is null where no such band was found.", "While one sign of carrier conducts, the coefficient depends on how the relaxation time changes with energy, and not on its length. The second set of values has scattering in proportion to the density of states, which in doped crystals missed measurements by more, nearly always falling short, and sometimes had the wrong sign. Among undoped semimetals it had the measured sign in CoSi, NbP, NbAs, TaAs and ScAs, but on r²SCAN's bands not in Fe₂VAl.", "Doping only moves the Fermi level in the static crystal's bands, which is crude at 10²¹ per cm³. Phonon drag and polarons are left out, and whether the crystal can be so doped or so heated isn't calculated."], "caution": "Some of these results are doubtful; see the notes after them.", "values": {"net_doping_per_cm3": [1e+18, 1e+19, 1e+20, 1e+21], "seebeck_coefficient_microvolt_per_K": {"300 K": [-29, -29, -31, 1], "600 K": [-45, -45, -45, 1], "900 K": [-52, -52, -51, 1]}, "seebeck_coefficient_with_scattering_by_density_of_states_microvolt_per_K": {"300 K": [38, 39, 49, -6], "600 K": [102, 102, 105, -12], "900 K": [101, 101, 98, -15]}, "seebeck_coefficient_by_axis_microvolt_per_K": {"a": {"300 K": [-28, -28, -30, 1], "600 K": [-42, -42, -43, 1], "900 K": [-49, -49, -48, 0]}, "c": {"300 K": [-56, -56, -63, 17], "600 K": [-101, -102, -111, 75], "900 K": [-132, -132, -141, 130]}}, "conductivity_over_relaxation_time_1e18_per_ohm_m_s": {"300 K": [130, 130, 120, 82], "600 K": [120, 120, 120, 81], "900 K": [120, 120, 110, 81]}, "conductivity_over_relaxation_time_by_axis_1e18_per_ohm_m_s": {"a": {"300 K": [190, 190, 180, 120], "600 K": [180, 170, 170, 120], "900 K": [170, 170, 160, 120]}, "c": {"300 K": [18, 18, 17, 0.56], "600 K": [16, 16, 14, 0.65], "900 K": [14, 14, 13, 1.3]}}, "undoped_seebeck_coefficient_microvolt_per_K": {"300 K": -29, "600 K": -45, "900 K": -52}, "undoped_seebeck_coefficient_with_scattering_by_density_of_states_microvolt_per_K": {"300 K": 38, "600 K": 102, "900 K": 101}, "undoped_seebeck_coefficient_by_axis_microvolt_per_K": {"a": {"300 K": -28, "600 K": -42, "900 K": -49}, "c": {"300 K": -56, "600 K": -101, "900 K": -132}}, "undoped_conductivity_over_relaxation_time_1e18_per_ohm_m_s": {"300 K": 130, "600 K": 120, "900 K": 120}, "undoped_conductivity_over_relaxation_time_by_axis_1e18_per_ohm_m_s": {"a": {"300 K": 190, "600 K": 180, "900 K": 170}, "c": {"300 K": 18, "600 K": 16, "900 K": 14}}, "undoped_carriers_of_each_sign_per_cm3": {"300 K": 6.2e+20, "600 K": 6.3e+20, "900 K": 6.5e+20}, "fermi_level_below_the_valence_band_top_eV": {"300 K": [0.78, 0.78, 0.79, 1.22], "600 K": [0.79, 0.79, 0.81, 1.21], "900 K": [0.82, 0.82, 0.83, 1.2]}, "conductivity_mass_in_electron_masses": {"300 K": [0.26, 0.26, 0.26, 0.34], "600 K": [0.26, 0.26, 0.26, 0.35], "900 K": [0.27, 0.27, 0.27, 0.35]}, "seebeck_mass_in_electron_masses": {"300 K": [0.12, 0.12, null, null], "600 K": [0.11, 0.11, 0.11, null], "900 K": [0.11, 0.11, 0.11, 0.059]}, "highest_power_factor_over_relaxation_time_1e10_W_per_m_K2_s": {"300 K": null, "600 K": 0.029, "900 K": 0.0072}, "doping_at_that_power_factor_per_cm3": {"300 K": null, "600 K": 9e+20, "900 K": 1e+21}, "seebeck_coefficient_at_that_power_factor_microvolt_per_K": {"300 K": null, "600 K": 2, "900 K": 1}, "overlap_of_these_bands_eV": 0.92}, "structure": {"cell": {"a": 6.644, "c": 28.889}, "sites": [["Cs", "6c", 0, 0, 0.1936], ["Ga", "6c", 0, 0, 0.4549], ["Ga", "18h", 0.1329, 0.8671, 0.6848], ["Ga", "18h", 0.1396, 0.8604, 0.0752]], "relaxed_in": "r²SCAN", "starting_structure": "a measured one from the Crystallography Open Database"}, "ground_state": {"method": "r²SCAN", "program": "dft", "energy_above_hull_meV_per_atom": 0, "magnetic_order": "none"}, "notes_on_the_results": {"notes": ["The undoped crystal's own electrons and holes change the coefficient by 10 μV/K or more up to 10²⁰ per cm³ at 300 K, up to 10²⁰ at 600 K and up to 10²⁰ at 900 K, and the second set's often at heavier doping and lower temperature too. Those values, of which some even have their sign reversed, hang on the overlap, and on giving electrons and holes the same relaxation time. r²SCAN can close a real gap. HSE06 gives these bands no gap.", "The bands have an overlap of 0.92 eV, against an overlap of 0.84 eV without spin–orbit coupling. A narrow gap or an overlap can change much with the method, and these results with it.", "Within 0.3 eV of their top, the valence bands have maxima at a point near k = (0, 0, 0.42) (2 valleys). Here k is in the reciprocal axes of the conventional cell. Valleys with a barrier of under 15 meV between them count as one. Where two bands cross, the interpolation can make the crossing look like a valley.", "The sums count the calculated bands' states within 1.2 eV of the band edges, with BoltzTraP2's limit on the Fermi function's argument (fd._FD_XMAX) set to 60. For the second set, our script finds the mean squared velocity at each energy in bins of 0.005 meV, on up to eight randomly shifted k-meshes.", "BoltzTraP2 interpolated the bands from 2,017 k-points that symmetry leaves distinct, and misses further points in and around the overlap by about 3 meV. The crystal's lattice planes lie up to 9.6 Å apart, so each k-point near a band edge was put on a line of 12 across the zone, at right angles to those planes. As a check, the sums were repeated with lines of half as many, and with a Fourier series that is smoother from one line to the next, and on a coarser mesh of the interpolated bands, each time with other random shifts. That changes the given tables of Seebeck coefficients and conductivities by 1% or less, with a coefficient's size taken as at least 86 μV/K and at most 500. Any that it changes by over 5%, or doesn't give, is null, as is an axis's coefficient wherever its conductivity is. So is any mass or power factor that rests on one, or itself changes by over 10%, or whose best doping isn't settled.", "If the real crystal has a gap, even HSE06 may leave it too narrow or closed, since the structure was relaxed without one, which can move the bonds that set it.", "The undoped values hang on the overlap, and the coefficient above all on the assumption that electrons and holes have the same relaxation time. At 300, 600 and 900 K the two sets disagree even in its sign, so the bands alone don't settle it.", "The values without an axis are for grains of all orientations side by side. It can conduct under 5% as well along c as it does at best, so the coefficient there is of little use, and a few carriers of the other sign can set it.", "The highest power factor is sought among the dopings of 10¹⁷ to 10²¹ per cm³ that give the coefficient the carriers' own sign, and leave the Fermi level within 0.5 eV of the overlap. At 900 K it is still rising at one of those limits. At 600 and 900 K its coefficient is under 100 μV/K in size, so the carriers' own conduction of heat would leave a poor thermoelectric."]}, "run_times": {"this_property": ["r²SCAN+SOC single point with band energies, 6 runs (16 atoms, 196 k-points): from 31 s (bands at 16 k-points) to 97 s (bands at 110 k-points) on 16 vCPUs, summing to 6.8 min.", "r²SCAN+SOC single point with band energies, 8 runs (16 atoms, 196 k-points): from 76 s to 11 min (both of those: bands at 175 k-points) on 16 vCPUs (Intel Xeon), summing to 37 min.", "BoltzTraP2, band interpolation and Boltzmann transport, 4 runs (16 atoms, 13 bands): from 28 s to 65 s (both of those: 2,017 irreducible k-points) on 4 vCPUs (AMD EPYC), summing to 3.3 min.", "BoltzTraP2, band interpolation and search for valleys (16 atoms, 13 bands, 618 irreducible k-points): 7 s on 4 vCPUs (AMD EPYC).", "Together these used 12 vCPU-hours."]}}